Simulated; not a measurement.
{"material": "amorphous Si₀.₆Zn₀.₄O₁.₆ on monolayer WSe₂", "family": "amorphous insulators on monolayer channels", "design": {"channel": "WSe2", "host": "Si", "guest": "Zn", "share": 0.4, "nitrogen": 0}, "what": "one periodic stack of amorphous Si₀.₆Zn₀.₄O₁.₆ and monolayer WSe₂, with two interfaces", "formula": "W12Zn22H8O92Se24Si33", "method": "A stack is periodic, with one perfect trigonal prismatic sheet of 12 formula units between the two faces of a film of the insulator. The film was melted and quenched alone by the learned potential PET-MAD, with every mass set to 25 u, and four hydrogens on each face, which extra anions balance (two H₂O in an oxide). Restraints kept it within 21 Å, the anions apart, and each hydrogen on an anion near its face. That potential, with D3's dispersion, laid the sheet on the film and set the stack's height. Then r²SCAN+rVV10 relaxed its atoms for up to about eight steps at Γ, and r²SCAN at one other k-point lined up the sheet and the film's middle by the potentials at their atoms. The insulator's edges are medians over 6 cells of the glass alone, which PET-MAD quenched and r²SCAN relaxed. They are from PBE0 with 1/ε∞ of exact exchange, in one snapshot of PET-MAD's zero-point and 300 K vibrations. The sheet is cut from the 2H crystal, as r²SCAN+rVV10 relaxes that. Its edges are the free sheet's in HSE06, each moved as spin–orbit coupling moves r²SCAN's. The code is our DFT code, but for the crystal, the spin–orbit shifts and the glass's ε∞, which are VASP's. VASP is version 6.6.1, in our patched build r9 for the channel, and its unpatched build for the permittivity. Stacks and cells of the glass are tested by their structures, with limits of our own, and those that fail are left out of the means. A stack fails if its film flew apart in the melt, if its film is polarised, if it holds a molecule of N₂, or if it partly crystallised. A cell of the glass fails for either of the last two reasons, and also counts as partly crystallised if neighbouring cations' bond-order vectors q₆ overlap by over 0.5 on average. One with a bond between two anions is also run in r²SCAN on 2×2×2 k-points, and fails unless it has a gap of at least 0.5 eV there. Any that fail several tests are counted under only one. The method's own check against measurements was made without these tests. A film counts as polarised if its ions' formal charges, such as −2 for O, add up to a dipole of over 15 e Å, or if its potential varies by over 1 eV with depth. That potential is r²SCAN's at the atoms, less the bulk glass's, averaged over each of six layers 3 Å deep, and without the part that the two surfaces share in the median of this design's films.", "check_against_measurements": {"summary": "This method failed its check, against 20 barriers for holes by photoemission on MoS₂ and WS₂ of one or more layers. A change of insulator was 1.31 eV off (root mean square), where 0.5 was allowed and predicting no change gives 1.28. The values were 1.0 eV off, and the worst, one each of TiO₂ and ZnO, 2.5 eV. Three changes of channel on silica were 0.95 eV off, against 0.57. Six conduction edges by internal photoemission were from 0.4 eV too low to 1.4 eV too high. These figures are from before hydrogen was tethered to the anions in the melt. The channel's gap, which the barrier for electrons subtracts, is unchecked, as are the density, the permittivity and the bonds.", "properties": {}}, "caveats": ["A stack has a gap if r²SCAN gives it over 0.3 eV at its one k-point. The others are averaged in, and the mean is unsound if they are the majority.", "By our own rule, a cell is partly crystallised if its cations' strongest Bragg peak is over half a perfect crystal's. Glassy ones have 0.15 to 0.4 of it, and some lie between.", "The hybrid's gaps of these glasses can miss those of real films by about 2 eV either way. Silica's is 9.9 eV against a measured 8.9 (Afanas'ev and Stesmans, 2000).", "The quick quench leaves defects in some films, such as molecules of water, or silicon with under four anions."], "caution": "Some of these results are doubtful; see the notes after them.", "against_photoemission": "This very pair wasn't compared. In the check's SiO₂ on multilayer WSe₂, the insulator's conduction edge over the channel's valence edge is 0.41 eV below one group's measured value. This design may miss by another amount.", "this_stack": {"electron_barrier_ev": 1.629, "hole_barrier_ev": 3.623, "r2scan_gap_at_one_k_point_ev": 2.096}, "mean_of_all_stacks": {"electron_barrier_ev": 1.449, "hole_barrier_ev": 3.807, "percent_with_a_gap": 100.0}, "stacks_in_the_mean": "11 of 16", "partly_crystallised": false, "strongest_bragg_peak_of_the_cations": 0.277, "closest_pair_across_without_hydrogen": {"atoms": "Se–Zn", "angstrom": 2.47}, "hydrogens_on_no_anion": 0, "oxygens_with_two_or_more_hydrogens": 0, "silicons_with_under_four_anions": 0, "quench_ps": 15.0, "structure_from_learned_potential": {"lattice_angstrom": [[11.424, 0.0, 0.0], [-5.712, 9.894, 0.0], [0.0, 0.0, 28.122]], "sites_fractional": [["W", 0.1433, 0.6598, 0.065], ["Se", 0.809, 0.3252, 0.0065], ["Se", 0.811, 0.3254, 0.1249], ["W", 0.3105, 0.9928, 0.0657], ["Se", 0.9746, 0.657, 0.0069], ["Se", 0.9768, 0.6589, 0.1246], ["W", 0.1397, 0.1548, 0.0656], ["Se", 0.8092, 0.8241, 0.0064], ["Se", 0.8106, 0.8256, 0.1246], ["W", 0.3094, 0.4953, 0.0661], ["Se", 0.9758, 0.157, 0.0058], ["Se", 0.9756, 0.1584, 0.1247], ["W", 0.4769, 0.8264, 0.066], ["Se", 0.1435, 0.4928, 0.006], ["Se", 0.1402, 0.4925, 0.1232], ["W", 0.4804, 0.325, 0.0665], ["Se", 0.1432, 0.9909, 0.0064], ["Se", 0.1426, 0.9908, 0.1249], ["W", 0.6432, 0.6588, 0.0662], ["Se", 0.3107, 0.3256, 0.0089], ["Se", 0.3094, 0.3243, 0.1236], ["W", 0.8101, 0.9916, 0.0655], ["Se", 0.4773, 0.6604, 0.0071], ["Se", 0.4766, 0.6598, 0.1253], ["W", 0.6438, 0.1585, 0.0661], ["Se", 0.3109, 0.8265, 0.0064], ["Se", 0.3093, 0.8257, 0.1243], ["W", 0.8088, 0.4913, 0.0661], ["Se", 0.4781, 0.1587, 0.0071], ["Se", 0.4774, 0.1576, 0.1256], ["W", 0.9764, 0.8253, 0.0655], ["Se", 0.6433, 0.4922, 0.0071], ["Se", 0.6441, 0.4932, 0.1258], ["W", 0.976, 0.3242, 0.0649], ["Se", 0.6431, 0.992, 0.0066], ["Se", 0.6441, 0.9918, 0.1252], ["Zn", 0.4937, 0.9096, 0.5406], ["O", 0.5129, 0.6217, 0.739], ["Si", 0.0269, 0.32, 0.7348], ["O", 0.0098, 0.6379, 0.5771], ["Zn", 0.1923, 0.9039, 0.5364], ["Si", 0.7417, 0.698, 0.6307], ["O", 0.8217, 0.0131, 0.2933], ["O", 0.9173, 0.9481, 0.733], ["Zn", 0.9158, 0.0971, 0.4467], ["Si", 0.2434, 0.181, 0.307], ["O", 0.7766, 0.7078, 0.7678], ["Si", 0.4422, 0.581, 0.8486], ["Zn", 0.9553, 0.3576, 0.4839], ["Zn", 0.2443, 0.2795, 0.2115], ["O", 0.7738, 0.2223, 0.6305], ["O", 0.0822, 0.1242, 0.3083], ["O", 0.6838, 0.6992, 0.2207], ["O", 0.1678, 0.2464, 0.889], ["O", 0.3093, 0.4769, 0.8185], ["O", 0.106, 0.6245, 0.3683], ["O", 0.061, 0.2773, 0.4589], ["O", 0.3917, 0.5536, 0.2574], ["Si", 0.7433, 0.0313, 0.3396], ["O", 0.9444, 0.6924, 0.4143], ["O", 0.2898, 0.8218, 0.8513], ["O", 0.6693, 0.2752, 0.4481], ["O", 0.3098, 0.3329, 0.3299], ["O", 0.446, 0.0133, 0.3068], ["O", 0.5171, 0.659, 0.4558], ["O", 0.8865, 0.3055, 0.7154], ["O", 0.5233, 0.1554, 0.6159], ["O", 0.2777, 0.995, 0.7576], ["O", 0.4976, 0.5418, 0.3727], ["Si", 0.4759, 0.4142, 0.6322], ["O", 0.7578, 0.1725, 0.346], ["O", 0.7301, 0.7404, 0.4028], ["O", 0.588, 0.1782, 0.8662], ["Si", 0.6648, 0.1628, 0.4831], ["O", 0.662, 0.2166, 0.5387], ["O", 0.0049, 0.7994, 0.516], ["O", 0.1485, 0.043, 0.6904], ["O", 0.5909, 0.9035, 0.3358], ["Si", 0.6177, 0.5905, 0.7679], ["O", 0.8337, 0.4777, 0.3597], ["O", 0.3362, 0.0363, 0.9024], ["O", 0.4331, 0.721, 0.5345], ["Si", 0.2194, 0.8974, 0.8766], ["O", 0.0373, 0.8044, 0.7317], ["O", 0.1479, 0.9496, 0.838], ["O", 0.3237, 0.877, 0.5704], ["Si", 0.4101, 0.0773, 0.3522], ["O", 0.9581, 0.9254, 0.2444], ["O", 0.3358, 0.7472, 0.3273], ["Si", 0.5908, 0.3367, 0.7129], ["Zn", 0.5657, 0.7493, 0.2393], ["Zn", 0.7155, 0.2966, 0.371], ["Zn", 0.3436, 0.0174, 0.6174], ["Si", 0.5933, 0.6104, 0.419], ["Si", 0.8356, 0.3472, 0.6682], ["O", 0.2558, 0.5108, 0.3737], ["O", 0.4579, 0.7289, 0.8459], ["O", 0.4536, 0.2531, 0.4997], ["O", 0.5557, 0.2054, 0.741], ["Si", 0.0143, 0.4976, 0.5859], ["Si", 0.2323, 0.5175, 0.2438], ["O", 0.5748, 0.579, 0.8247], ["O", 0.6592, 0.7781, 0.6359], ["Zn", 0.8032, 0.5338, 0.4576], ["O", 0.3405, 0.7479, 0.767], ["O", 0.7809, 0.5449, 0.5262], ["O", 0.8107, 0.9963, 0.3863], ["O", 0.8021, 0.5907, 0.9008], ["O", 0.2605, 0.0854, 0.5651], ["Zn", 0.1503, 0.299, 0.8263], ["Si", 0.2128, 0.6002, 0.3404], ["O", 0.2472, 0.923, 0.4688], ["Si", 0.8889, 0.7932, 0.7283], ["Si", 0.3414, 0.2305, 0.5398], ["O", 0.1686, 0.5269, 0.59], ["Zn", 0.0574, 0.8507, 0.4491], ["O", 0.4513, 0.5306, 0.9016], ["O", 0.2942, 0.1909, 0.2531], ["O", 0.1537, 0.513, 0.2921], ["O", 0.4479, 0.3434, 0.5791], ["Zn", 0.6203, 0.3741, 0.5366], ["Si", 0.9464, 0.9849, 0.296], ["O", 0.4821, 0.3104, 0.9054], ["O", 0.3934, 0.9729, 0.3946], ["Si", 0.2191, 0.3535, 0.4715], ["Si", 0.3738, 0.9158, 0.4475], ["Si", 0.8599, 0.8811, 0.3903], ["Si", 0.4622, 0.8792, 0.304], ["Si", 0.0625, 0.0843, 0.726], ["Si", 0.449, 0.1764, 0.8751], ["O", 0.2647, 0.5102, 0.4821], ["O", 0.2629, 0.8963, 0.6726], ["O", 0.7315, 0.3964, 0.6824], ["O", 0.9463, 0.4856, 0.443], ["Si", 0.6483, 0.1527, 0.5937], ["Si", 0.9076, 0.678, 0.5511], ["Si", 0.408, 0.823, 0.8176], ["O", 0.0149, 0.2936, 0.7902], ["O", 0.307, 0.3478, 0.4253], ["O", 0.5155, 0.2297, 0.3695], ["Zn", 0.6498, 0.9392, 0.6457], ["O", 0.3572, 0.6976, 0.656], ["O", 0.3713, 0.1826, 0.8263], ["O", 0.3781, 0.4724, 0.6436], ["Zn", 0.4962, 0.6577, 0.6727], ["O", 0.9674, 0.9547, 0.4332], ["Si", 0.3387, 0.4313, 0.3747], ["Zn", 0.2184, 0.4952, 0.6525], ["O", 0.6306, 0.539, 0.6251], ["Zn", 0.5806, 0.0623, 0.7508], ["O", 0.3575, 0.7664, 0.4512], ["O", 0.6086, 0.4535, 0.7504], ["O", 0.0455, 0.2044, 0.7056], ["O", 0.1045, 0.8009, 0.9142], ["O", 0.2593, 0.6459, 0.2112], ["O", 0.1495, 0.1298, 0.7773], ["O", 0.2441, 0.281, 0.5167], ["Si", 0.3924, 0.6634, 0.4811], ["O", 0.2722, 0.0802, 0.3394], ["O", 0.8437, 0.743, 0.5867], ["O", 0.1577, 0.3774, 0.216], ["O", 0.6224, 0.4976, 0.4419], ["O", 0.7934, 0.1443, 0.4777], ["O", 0.4734, 0.3196, 0.675], ["O", 0.5177, 0.0134, 0.4792], ["Zn", 0.5088, 0.2996, 0.4331], ["Si", 0.1807, 0.9279, 0.7114], ["O", 0.9314, 0.3865, 0.5476], ["Zn", 0.3102, 0.7101, 0.5902], ["O", 0.5304, 0.9736, 0.8105], ["O", 0.8294, 0.7225, 0.678], ["O", 0.4812, 0.8484, 0.2494], ["O", 0.9198, 0.877, 0.3385], ["O", 0.9657, 0.4644, 0.6416], ["Zn", 0.3168, 0.5688, 0.758], ["Zn", 0.3783, 0.8296, 0.7024], ["O", 0.637, 0.0062, 0.5844], ["Zn", 0.6186, 0.5032, 0.8906], ["Si", 0.9598, 0.5668, 0.393], ["O", 0.5722, 0.9475, 0.7016], ["Si", 0.2397, 0.0664, 0.7998], ["Zn", 0.3362, 0.3449, 0.9214], ["O", 0.1614, 0.4607, 0.7181], ["H", 0.4041, 0.4962, 0.2797], ["H", 0.3312, 0.7334, 0.2237], ["H", 0.7753, 0.7674, 0.2281], ["H", 0.0345, 0.9126, 0.24], ["H", 0.5773, 0.1001, 0.8469], ["H", 0.8262, 0.5216, 0.9044], ["H", 0.0108, 0.7465, 0.904], ["H", 0.1055, 0.1565, 0.8997]]}, "structure_after_r2scan": {"lattice_angstrom": [[11.424, 0.0, 0.0], [-5.712, 9.894, 0.0], [0.0, 0.0, 28.122]], "sites_fractional": [["W", 0.1288, 0.66, 0.0656], ["Se", 0.7953, 0.3266, 0.0067], ["Se", 0.7976, 0.3265, 0.1253], ["W", 0.2966, 0.9949, 0.0659], ["Se", 0.961, 0.6581, 0.0068], ["Se", 0.9633, 0.6604, 0.1256], ["W", 0.1246, 0.1547, 0.0657], ["Se", 0.7948, 0.825, 0.0065], ["Se", 0.7968, 0.827, 0.1251], ["W", 0.2955, 0.4977, 0.0666], ["Se", 0.9616, 0.1584, 0.0058], ["Se", 0.9616, 0.1595, 0.1254], ["W", 0.4635, 0.8272, 0.0667], ["Se", 0.1301, 0.4944, 0.0057], ["Se", 0.1261, 0.4935, 0.1246], ["W", 0.4683, 0.3259, 0.0667], ["Se", 0.129, 0.9921, 0.0059], ["Se", 0.1285, 0.9918, 0.1255], ["W", 0.6283, 0.6589, 0.0667], ["Se", 0.2976, 0.3271, 0.0096], ["Se", 0.2962, 0.3245, 0.1235], ["W", 0.7962, 0.9933, 0.0657], ["Se", 0.4631, 0.6618, 0.0071], ["Se", 0.4634, 0.6611, 0.1264], ["W", 0.6293, 0.159, 0.0665], ["Se", 0.2975, 0.8277, 0.0067], ["Se", 0.2952, 0.8277, 0.1251], ["W", 0.7959, 0.4937, 0.0665], ["Se", 0.4649, 0.1597, 0.0069], ["Se", 0.4637, 0.1585, 0.1264], ["W", 0.963, 0.8261, 0.0656], ["Se", 0.6302, 0.4937, 0.0071], ["Se", 0.631, 0.4942, 0.1267], ["W", 0.9637, 0.3263, 0.0653], ["Se", 0.6287, 0.9928, 0.0067], ["Se", 0.6308, 0.9932, 0.1259], ["Zn", 0.4991, 0.9114, 0.5401], ["O", 0.517, 0.621, 0.7398], ["Si", 0.0321, 0.3206, 0.7343], ["O", 0.0187, 0.6413, 0.5757], ["Zn", 0.1978, 0.9039, 0.536], ["Si", 0.7451, 0.6974, 0.6305], ["O", 0.8247, 0.0122, 0.2927], ["O", 0.9188, 0.9455, 0.7336], ["Zn", 0.9199, 0.0976, 0.4463], ["Si", 0.2456, 0.1815, 0.3066], ["O", 0.7801, 0.7045, 0.7691], ["Si", 0.4445, 0.5776, 0.8495], ["Zn", 0.9603, 0.3588, 0.4837], ["Zn", 0.2419, 0.2776, 0.2113], ["O", 0.7791, 0.2259, 0.6301], ["O", 0.0838, 0.1215, 0.3081], ["O", 0.6782, 0.6902, 0.2242], ["O", 0.1674, 0.2395, 0.8887], ["O", 0.3113, 0.4731, 0.8193], ["O", 0.1139, 0.6287, 0.3696], ["O", 0.0654, 0.2783, 0.4579], ["O", 0.3941, 0.5602, 0.2578], ["Si", 0.7482, 0.033, 0.3389], ["O", 0.9486, 0.6933, 0.4143], ["O", 0.2898, 0.817, 0.8516], ["O", 0.6747, 0.276, 0.4476], ["O", 0.31, 0.3333, 0.3294], ["O", 0.452, 0.0184, 0.3062], ["O", 0.5195, 0.6576, 0.4549], ["O", 0.8937, 0.309, 0.7145], ["O", 0.5276, 0.1549, 0.616], ["O", 0.2788, 0.9925, 0.7575], ["O", 0.5047, 0.5402, 0.372], ["Si", 0.4814, 0.4148, 0.6317], ["O", 0.7649, 0.1754, 0.3456], ["O", 0.7342, 0.7423, 0.4034], ["O", 0.5873, 0.1759, 0.868], ["Si", 0.6695, 0.164, 0.4828], ["O", 0.6666, 0.2179, 0.5385], ["O", 0.0095, 0.8023, 0.5157], ["O", 0.1495, 0.0408, 0.6904], ["O", 0.5946, 0.9073, 0.3359], ["Si", 0.6206, 0.5881, 0.769], ["O", 0.8416, 0.4791, 0.3594], ["O", 0.334, 0.0302, 0.9029], ["O", 0.4371, 0.7226, 0.5335], ["Si", 0.2181, 0.8916, 0.8769], ["O", 0.0387, 0.8014, 0.731], ["O", 0.1477, 0.9439, 0.8378], ["O", 0.329, 0.8776, 0.5703], ["Si", 0.4155, 0.0814, 0.3517], ["O", 0.9574, 0.9219, 0.2436], ["O", 0.3398, 0.7526, 0.3265], ["Si", 0.5942, 0.336, 0.7129], ["Zn", 0.5683, 0.7529, 0.2387], ["Zn", 0.7213, 0.2984, 0.3706], ["Zn", 0.3479, 0.0171, 0.6174], ["Si", 0.5979, 0.6102, 0.4187], ["Si", 0.8406, 0.3504, 0.668], ["O", 0.2665, 0.5182, 0.3732], ["O", 0.4589, 0.7252, 0.8464], ["O", 0.4591, 0.2547, 0.4991], ["O", 0.5589, 0.2026, 0.7397], ["Si", 0.0198, 0.4998, 0.5855], ["Si", 0.2341, 0.5199, 0.244], ["O", 0.576, 0.5755, 0.8253], ["O", 0.6612, 0.7764, 0.6346], ["Zn", 0.8103, 0.5383, 0.458], ["O", 0.3418, 0.7442, 0.7673], ["O", 0.7867, 0.5472, 0.5266], ["O", 0.8156, 0.9976, 0.3856], ["O", 0.8001, 0.5834, 0.9013], ["O", 0.2654, 0.0857, 0.5645], ["Zn", 0.1502, 0.2956, 0.8273], ["Si", 0.2192, 0.6049, 0.3403], ["O", 0.2522, 0.9238, 0.4683], ["Si", 0.8904, 0.7905, 0.729], ["Si", 0.346, 0.2311, 0.5391], ["O", 0.1734, 0.5272, 0.59], ["Zn", 0.0628, 0.8521, 0.4487], ["O", 0.4522, 0.5269, 0.9027], ["O", 0.2959, 0.1917, 0.2527], ["O", 0.1561, 0.5159, 0.2926], ["O", 0.4512, 0.3432, 0.5787], ["Zn", 0.6256, 0.3768, 0.5362], ["Si", 0.9484, 0.9823, 0.2951], ["O", 0.4769, 0.3042, 0.9069], ["O", 0.4006, 0.9777, 0.3942], ["Si", 0.2237, 0.355, 0.4706], ["Si", 0.3794, 0.918, 0.4467], ["Si", 0.864, 0.8819, 0.3897], ["Si", 0.4674, 0.8837, 0.3032], ["Si", 0.064, 0.0817, 0.7265], ["Si", 0.4464, 0.1713, 0.8766], ["O", 0.2675, 0.5114, 0.4815], ["O", 0.2654, 0.8948, 0.6724], ["O", 0.7358, 0.3982, 0.6828], ["O", 0.9517, 0.4879, 0.4434], ["Si", 0.6536, 0.1543, 0.5936], ["Si", 0.914, 0.6807, 0.5511], ["Si", 0.4086, 0.8191, 0.8182], ["O", 0.0206, 0.297, 0.7899], ["O", 0.3118, 0.3505, 0.4245], ["O", 0.5217, 0.2337, 0.3689], ["Zn", 0.6477, 0.9354, 0.6453], ["O", 0.3644, 0.6992, 0.6557], ["O", 0.3716, 0.1775, 0.827], ["O", 0.3852, 0.4747, 0.6432], ["Zn", 0.5021, 0.6581, 0.6739], ["O", 0.9722, 0.9557, 0.4325], ["Si", 0.3443, 0.4338, 0.3738], ["Zn", 0.2258, 0.4965, 0.6521], ["O", 0.6368, 0.5378, 0.6237], ["Zn", 0.5823, 0.0594, 0.7516], ["O", 0.3626, 0.7682, 0.45], ["O", 0.6105, 0.4508, 0.7509], ["O", 0.0468, 0.2016, 0.706], ["O", 0.104, 0.7945, 0.9145], ["O", 0.258, 0.6473, 0.2114], ["O", 0.1506, 0.1264, 0.7777], ["O", 0.2489, 0.2819, 0.5157], ["Si", 0.396, 0.6645, 0.4802], ["O", 0.2768, 0.0831, 0.3397], ["O", 0.8522, 0.745, 0.5879], ["O", 0.1599, 0.3793, 0.2166], ["O", 0.6281, 0.4989, 0.4423], ["O", 0.7979, 0.1448, 0.4777], ["O", 0.4782, 0.3203, 0.6746], ["O", 0.5222, 0.0147, 0.4789], ["Zn", 0.5147, 0.3008, 0.4326], ["Si", 0.1823, 0.9259, 0.7112], ["O", 0.9364, 0.3881, 0.5473], ["Zn", 0.3158, 0.7106, 0.59], ["O", 0.5308, 0.9698, 0.8109], ["O", 0.8269, 0.72, 0.6791], ["O", 0.4868, 0.8537, 0.2487], ["O", 0.9216, 0.875, 0.3379], ["O", 0.9684, 0.4692, 0.6409], ["Zn", 0.3193, 0.5652, 0.7593], ["Zn", 0.3799, 0.8277, 0.7031], ["O", 0.6422, 0.0077, 0.5841], ["Zn", 0.6159, 0.4962, 0.8945], ["Si", 0.9663, 0.5687, 0.393], ["O", 0.5747, 0.9456, 0.7018], ["Si", 0.2402, 0.0621, 0.8002], ["Zn", 0.3326, 0.3413, 0.9227], ["O", 0.1682, 0.4594, 0.7173], ["H", 0.4112, 0.4985, 0.276], ["H", 0.33, 0.7354, 0.223], ["H", 0.772, 0.7591, 0.227], ["H", 0.0302, 0.9039, 0.2386], ["H", 0.5793, 0.0995, 0.8488], ["H", 0.8257, 0.5148, 0.8996], ["H", 0.0098, 0.7403, 0.905], ["H", 0.1002, 0.1522, 0.9003]]}, "definitions": "The barrier for holes is the channel's valence edge less the insulator's, and that for electrons is the insulator's conduction edge less the channel's. By our own rule, the glass's valence edge passes over one filled level for every 20 anions, which in oxides usually puts it 0.2 to 0.7 eV under the highest, and with nitrogen can put it further. Its conduction edge passes over up to as many empty levels that are spread over fewer than ten atoms.", "notes_on_the_results": {"caveats": ["The barriers rest on the dipoles of the film's faces, which the potential and the assumed amount of hydrogen set, and the standard errors leave that out. The potential feels no long-range field, and nothing keeps a film unpolarised. So a stack's barriers are for the film's middle, between faces whose own can differ by up to 1 eV in the stacks that count. An insulator that is grown on a sheet may meet it quite differently, and its screening of the sheet's gap isn't included."]}, "run_times": ["r²SCAN and HSE06 on the channel in our DFT code, 2 runs (3 to 12 atoms): 24 to 45 s each on 16 vCPUs (AMD EPYC, Intel Xeon).", "melt, quench and vibrations of the glass with PET-MAD, 6 runs (122 atoms): 2,697 to 2,878 s each on 4 vCPUs (AMD EPYC).", "r²SCAN relaxation of the glass in our DFT code, 6 runs (122 atoms): 126 to 571 s each on 16 vCPUs (AMD EPYC).", "levels of the glass in our DFT code, once with HSE06 and twice with dielectric-dependent PBE0, 6 runs (122 atoms): 327 to 567 s each on 16 vCPUs (AMD EPYC, Intel Xeon).", "melt and quench of the film with PET-MAD, 16 runs (155 atoms): 1,751 to 3,048 s each on 4 vCPUs (AMD EPYC).", "relaxation of the sheet on the film with PET-MAD and D3, 16 runs (191 atoms): 225 to 1,065 s each on 4 vCPUs (AMD EPYC).", "r²SCAN+rVV10 relaxation of the stack in our DFT code, 16 runs (191 atoms): 89 to 260 s each on 16 vCPUs (AMD EPYC, Intel Xeon)."]}